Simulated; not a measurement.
{"formula": "Ba3Sb2", "space_group": "P-3m1", "property": "band gap", "method": {"name": "HSE06, without phonons or spin–orbit coupling, but for the values that name the coupling", "program": "dft", "known_error": "In our tests on 27 semiconductors to which it gave under 1 eV, HSE06 missed the measured gap by 0.2 eV on average."}, "notes": ["The change that spin–orbit coupling makes to the gap is from HSE06 made self-consistent with it."], "caution": "The crystal's structure or ground state is in some doubt; see the notes after the results.", "structure": {"cell": {"a": 5.888, "c": 7.326}, "sites": [["Ba", "1a", 0, 0, 0], ["Ba", "2d", "1/3", "2/3", 0.3028], ["Sb", "2d", "1/3", "2/3", 0.7877]], "relaxed_in": "r²SCAN+rVV10", "starting_structure": "a calculated one from the Open Quantum Materials Database"}, "values": {"band_gap_eV": 0.64, "gap_type": "indirect", "valence_top_at": "Γ", "conduction_bottom_at": "K", "least_direct_gap_eV": 1.06, "least_direct_gap_at": "K", "band_gap_with_spin_orbit_eV": 0.61, "least_direct_gap_with_spin_orbit_eV": 1.01}, "ground_state": {"method": "r²SCAN+rVV10", "program": "dft", "energy_above_hull_meV_per_atom": 23, "band_gap_eV": 0.4, "band_gap_with_spin_orbit_eV": 0.37, "magnetic_order": "none"}, "notes_on_the_results": {"notes": ["The remaining notes are on the crystal's structure and ground state.", "The crystal lies 23 meV per atom above another structure of this formula, one from our own calculations in space group Pnma."]}, "run_times": {"this_property": ["HSE06 single point with band energies (5 atoms, 100 k-points, bands at 1 k-point): 11 s on 16 vCPUs (AMD EPYC).", "HSE06 single point (5 atoms, 18 k-points): 7 s on 16 vCPUs (AMD EPYC).", "HSE06+SOC single point (5 atoms, 18 k-points): 22 s on 16 vCPUs (AMD EPYC).", "Together these used 11 vCPU-minutes."]}}